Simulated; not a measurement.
{"formula": "Sm2S3", "space_group": "Pnma", "property": "Bader charges", "method": {"name": "r²SCAN, with Bader's analysis of the density", "program": "our DFT code", "known_error": "In our tests on ten compounds of lanthanides with 4f in the core, our DFT code's charge on the lanthanide was 0.03 to 0.08 e higher than VASP's, and no other element's differed by more."}, "notes": ["A Bader charge is not an oxidation state: in a salt it's usually smaller, and in an alloy it also counts how the atoms share the space.", "Our own script averages the atoms' charges, and gives any maximum of the density on a bond between two like atoms of a non-metal or metalloid to those atoms.", "The remaining notes are on the crystal's structure and ground state.", "Sm is calculated as trivalent, with its 4f electrons held in the core, so their moment and levels are left out. Its PAW file is pslibrary's, regenerated with an added f projector that was set by agreement with VASP.", "Sm's empty 4f level may really lie below the conduction band, and narrow the gap."], "caution": "The crystal's structure or ground state is in some doubt; see the notes after the results.", "values": {"mean_charges_e": {"Sm": 1.95, "S": -1.3}, "mean_basin_volumes_Å3": {"Sm": 17.4, "S": 26.6}}, "structure": {"cell": {"a": 7.426, "b": 3.986, "c": 15.479}, "sites": [["Sm", "4c", 0.143, 0.25, 0.2043], ["Sm", "4c", 0.2652, 0.25, 0.9565], ["S", "4c", 0.0099, 0.25, 0.3916], ["S", "4c", 0.1482, 0.25, 0.7813], ["S", "4c", 0.3749, 0.25, 0.5675]], "relaxed_in": "r²SCAN", "starting_structure": "a calculated one from the Materials Project"}, "ground_state": {"method": "r²SCAN", "program": "our DFT code", "energy_above_hull_meV_per_atom": 0, "magnetic_order_without_4f_moments": "none"}, "notes_on_the_results": {"notes": ["The remaining notes are on the crystal's structure and ground state.", "Learned potentials relaxed some other structures of this formula and put them higher, and DFT didn't calculate them, so one may still be lower.", "At its size, the gap in r²SCAN is typically 20 to 40% too narrow, by our tests, and can be under half the real one."]}, "run_times": {"this_property": ["Our DFT code, r²SCAN single point with Bader charges (20 atoms, 100 k-points): 31 s on 4 vCPUs (AMD EPYC)."]}}